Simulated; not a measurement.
{"formula": "Ba3ScAl2O8", "space_group": "C2/m", "property": "Bader charges", "method": {"name": "r²SCAN, with Bader's analysis of the density", "program": "our DFT code", "known_error": "In our tests on over 100 crystals, our DFT code's and VASP's mean charges of an element differed by 0.01 e in the median, and by about 0.3 e at most, in perchlorates, where our DFT code's match a calculation with all the electrons."}, "notes": ["Sites are numbered by element in the order of the structure's list, and are given only where an element's atoms differ by 0.05 e or more.", "A Bader charge is not an oxidation state: in a salt it's usually smaller, and in an alloy it also counts how the atoms share the space.", "Our own script averages the atoms' charges, and gives any maximum of the density on a bond between two like atoms of a non-metal or metalloid to those atoms.", "The remaining notes are on the crystal's structure and ground state.", "Where the moments lie on non-metals, the gap in r²SCAN can be far narrower than a hybrid functional's.", "r²SCAN can choose the wrong magnetic order, or give one to a crystal that really has none."], "caution": "The crystal's structure or ground state is in some doubt; see the notes after the results.", "structure": {"cell": {"a": 9.98, "b": 5.725, "c": 7.374, "beta": 93.5}, "sites": [["Ba", "2a", 0, 0, 0], ["Ba", "4i", 0.3313, 0, 0.335], ["Sc", "2c", 0, 0, 0.5], ["Al", "4i", 0.3423, 0, 0.7621], ["O", "4i", 0.1688, 0, 0.701], ["O", "4i", 0.3797, 0, 0.9986], ["O", "8j", 0.0884, 0.2524, 0.3383]], "relaxed_in": "r²SCAN", "starting_structure": "a calculated one from the Alexandria database"}, "values": {"mean_charges_e": {"Ba": 1.58, "Sc": 2.12, "Al": 2.54, "O": -1.49}, "charges_of_unlike_sites_e": {"Ba1": 1.63, "Ba2": 1.55, "O1": -1.57, "O2": -1.26, "O3": -1.57}, "mean_basin_volumes_Å3": {"Ba": 23.3, "Sc": 8.3, "Al": 3.5, "O": 15.6}}, "ground_state": {"method": "r²SCAN", "program": "our DFT code", "energy_above_hull_meV_per_atom": 53, "magnetic_order": "ferromagnetic", "kind_of_order_is_decided_in_this_method": false}, "notes_on_the_results": {"notes": ["The remaining notes are on the crystal's structure and ground state.", "The crystal's relaxation began in space group P-3m1 with 14 atoms in the primitive cell, and didn't keep that symmetry.", "The magnetic order is undecided, since the lowest states are too close to rank with confidence."]}, "run_times": {"this_property": ["Our DFT code, r²SCAN single point with Bader charges (28 atoms, 108 k-points, spin-polarised): 42 s on 16 vCPUs (AMD EPYC)."]}}